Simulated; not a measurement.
{"material": "Co in Ru", "family": "solutes and basal stacking faults in ruthenium and titanium", "design": {"metal": "Ru", "solute": "Co"}, "subject": "A solute's effect on the basal stacking fault I₂ of an hcp metal", "method": "The DFT code: r²SCAN with PAW at 420 eV and Gaussian smearing of 0.2 eV, extrapolated to none. Periodic stacks of six basal layers of four atoms, with and without the intrinsic fault I₂, have their atoms relaxed in a fixed cell, on a mesh of 17×17×6 k-points in Ru and 15×15×6 in Ti. A solute's volume comes from the stress in a crystal of 96 atoms, which the learned potential PET-OMat (for Ru) or PET-MAD (for Ti) relaxes first. V, Cr, Mn, Fe and Co are given a starting spin. If that potential finds that a rattle lowers any stack with the solute, all four start from its rattled minima, on a coarser mesh.", "check_against_measurements": {"summary": "No measured slope was found for any hcp metal, so the checks are on others. Five solutes' slopes in Cu and Ag were off by 60% of their size, and the ratio between two pure fcc metals' faults by about 30%. A sixth slope, of Mg in Al (Kritzinger 1967), whose measured change is within its own error, was missed by 36 mJ/m² for each at.%. The one hcp metal with a measured fault, Co, came out with the wrong sign (−75 mJ/m², against 27, Korner 1983), and so isn't offered.", "properties": {"slope of the stacking-fault energy": {"bar": "unchecked", "least_change_taken_as_resolved": "20 mJ/m² per at.%"}}}, "limits": "All is at 0 K. The solute takes the place of a metal atom and lies at random, so it doesn't gather at the fault, and whether it would dissolve or precipitate isn't tested. Each solute has six images of itself two bond lengths away in its layer, with their spins parallel, and the slope is that between 0 and 4.2 at.%. A solute with spin starts from one state in each cell, and no lower one is sought.", "values": [{"property": "volume that one dissolved atom adds", "value": -2.318, "unit": "Å³"}, {"property": "stacking-fault energy of the pure metal", "value": 702.062, "unit": "mJ/m²"}, {"property": "slope of the stacking-fault energy", "value": -12.929, "unit": "mJ/m² per at.%"}], "report": "Ru is hcp here, with a = 2.704 Å, c = 4.262 Å and a bulk modulus of 339 GPa.\nIn the grain, Co (in place of one Ru, 12 neighbours at 2.62–2.69 Å and the next at 3.78, +1.6 µB) changes the volume by -2.32 Å³, or -17% of one Ru atom's. The learned potential PET-OMat relaxed that cell, and r²SCAN relaxed it further.\nAt 0 K, the intrinsic stacking fault of pure Ru costs 702.1 mJ/m². With Co as a quarter of the first, second or third layer from the fault, it costs 620.3, 649.8 or 674.4. Their mean, 648.2, stands for a random solution of 4.2 at.%, at that solution's own volume, so each at.% changes the fault's energy by -12.93 mJ/m².\nCo started with a spin, and keeps 1.4 µB with no fault, and 1.5, 1.5 and 1.4 µB with one.", "cells": [{"cell": "clean grain", "k_mesh": [5, 5, 5], "energy_eV": -565507.420461315, "stress_GPa": [[-0.1759, 0.0, -0.0], [0.0, -0.1759, -0.0], [-0.0, -0.0, -0.1115]], "total_site_moment_bohr_magnetons": 0.0, "start_made_by": "the ideal lattice", "start_angstrom": {"symbols": ["Ru", "Ru", "Ru", "Ru", "Ru", "Ru", "Ru", "Ru", "Ru", "Ru", "Ru", "Ru", "Ru", "Ru", "Ru", "Ru", "Ru", "Ru", "Ru", "Ru", "Ru", "Ru", "Ru", "Ru", "Ru", "Ru", "Ru", "Ru", "Ru", "Ru", "Ru", "Ru", "Ru", "Ru", "Ru", "Ru", "Ru", "Ru", "Ru", "Ru", "Ru", "Ru", "Ru", "Ru", "Ru", "Ru", "Ru", "Ru", "Ru", "Ru", "Ru", "Ru", "Ru", "Ru", "Ru", "Ru", "Ru", "Ru", "Ru", "Ru", "Ru", "Ru", "Ru", "Ru", "Ru", "Ru", "Ru", "Ru", "Ru", "Ru", "Ru", "Ru", "Ru", "Ru", "Ru", "Ru", "Ru", "Ru", "Ru", "Ru", "Ru", "Ru", "Ru", "Ru", "Ru", "Ru", "Ru", "Ru", "Ru", "Ru", "Ru", "Ru", "Ru", "Ru", "Ru", "Ru"], "cell": [[10.8148, 0.0, 0.0], [-5.4074, 9.365892, 0.0], [0.0, 0.0, 12.7848]], "positions": [[0.0, 0.0, 0.0], [0.0, 1.560982, 2.1308], [0.0, 0.0, 4.2616], [0.0, 1.560982, 6.3924], [0.0, 0.0, 8.5232], [0.0, 1.560982, 10.654], [-1.35185, 2.341473, 0.0], [-1.35185, 3.902455, 2.1308], [-1.35185, 2.341473, 4.2616], [-1.35185, 3.902455, 6.3924], [-1.35185, 2.341473, 8.5232], [-1.35185, 3.902455, 10.654], [-2.7037, 4.682946, 0.0], [-2.7037, 6.243928, 2.1308], [-2.7037, 4.682946, 4.2616], [-2.7037, 6.243928, 6.3924], [-2.7037, 4.682946, 8.5232], [-2.7037, 6.243928, 10.654], [-4.05555, 7.024419, 0.0], [-4.05555, 8.585401, 2.1308], [-4.05555, 7.024419, 4.2616], [-4.05555, 8.585401, 6.3924], [-4.05555, 7.024419, 8.5232], [-4.05555, 8.585401, 10.654], [2.7037, 0.0, 0.0], [2.7037, 1.560982, 2.1308], [2.7037, 0.0, 4.2616], [2.7037, 1.560982, 6.3924], [2.7037, 0.0, 8.5232], [2.7037, 1.560982, 10.654], [1.35185, 2.341473, 0.0], [1.35185, 3.902455, 2.1308], [1.35185, 2.341473, 4.2616], [1.35185, 3.902455, 6.3924], [1.35185, 2.341473, 8.5232], [1.35185, 3.902455, 10.654], [0.0, 4.682946, 0.0], [0.0, 6.243928, 2.1308], [0.0, 4.682946, 4.2616], [0.0, 6.243928, 6.3924], [0.0, 4.682946, 8.5232], [0.0, 6.243928, 10.654], [-1.35185, 7.024419, 0.0], [-1.35185, 8.585401, 2.1308], [-1.35185, 7.024419, 4.2616], [-1.35185, 8.585401, 6.3924], [-1.35185, 7.024419, 8.5232], [-1.35185, 8.585401, 10.654], [5.4074, 0.0, 0.0], [5.4074, 1.560982, 2.1308], [5.4074, 0.0, 4.2616], [5.4074, 1.560982, 6.3924], [5.4074, 0.0, 8.5232], [5.4074, 1.560982, 10.654], [4.05555, 2.341473, 0.0], [4.05555, 3.902455, 2.1308], [4.05555, 2.341473, 4.2616], [4.05555, 3.902455, 6.3924], [4.05555, 2.341473, 8.5232], [4.05555, 3.902455, 10.654], [2.7037, 4.682946, 0.0], [2.7037, 6.243928, 2.1308], [2.7037, 4.682946, 4.2616], [2.7037, 6.243928, 6.3924], [2.7037, 4.682946, 8.5232], [2.7037, 6.243928, 10.654], [1.35185, 7.024419, 0.0], [1.35185, 8.585401, 2.1308], [1.35185, 7.024419, 4.2616], [1.35185, 8.585401, 6.3924], [1.35185, 7.024419, 8.5232], [1.35185, 8.585401, 10.654], [8.1111, 0.0, 0.0], [8.1111, 1.560982, 2.1308], [8.1111, 0.0, 4.2616], [8.1111, 1.560982, 6.3924], [8.1111, 0.0, 8.5232], [8.1111, 1.560982, 10.654], [6.75925, 2.341473, 0.0], [6.75925, 3.902455, 2.1308], [6.75925, 2.341473, 4.2616], [6.75925, 3.902455, 6.3924], [6.75925, 2.341473, 8.5232], [6.75925, 3.902455, 10.654], [5.4074, 4.682946, 0.0], [5.4074, 6.243928, 2.1308], [5.4074, 4.682946, 4.2616], [5.4074, 6.243928, 6.3924], [5.4074, 4.682946, 8.5232], [5.4074, 6.243928, 10.654], [4.05555, 7.024419, 0.0], [4.05555, 8.585401, 2.1308], [4.05555, 7.024419, 4.2616], [4.05555, 8.585401, 6.3924], [4.05555, 7.024419, 8.5232], [4.05555, 8.585401, 10.654]]}, "relaxed_by_dft_angstrom": {"symbols": ["Ru", "Ru", "Ru", "Ru", "Ru", "Ru", "Ru", "Ru", "Ru", "Ru", "Ru", "Ru", "Ru", "Ru", "Ru", "Ru", "Ru", "Ru", "Ru", "Ru", "Ru", "Ru", "Ru", "Ru", "Ru", "Ru", "Ru", "Ru", "Ru", "Ru", "Ru", "Ru", "Ru", "Ru", "Ru", "Ru", "Ru", "Ru", "Ru", "Ru", "Ru", "Ru", "Ru", "Ru", "Ru", "Ru", "Ru", "Ru", "Ru", "Ru", "Ru", "Ru", "Ru", "Ru", "Ru", "Ru", "Ru", "Ru", "Ru", "Ru", "Ru", "Ru", "Ru", "Ru", "Ru", "Ru", "Ru", "Ru", "Ru", "Ru", "Ru", "Ru", "Ru", "Ru", "Ru", "Ru", "Ru", "Ru", "Ru", "Ru", "Ru", "Ru", "Ru", "Ru", "Ru", "Ru", "Ru", "Ru", "Ru", "Ru", "Ru", "Ru", "Ru", "Ru", "Ru", "Ru"], "cell": [[10.8148, 0.0, 0.0], [-5.4074, 9.365892, 0.0], [0.0, 0.0, 12.7848]], "positions": [[-0.0, -0.0, -0.0], [0.0, 1.560982, 2.1308], [-0.0, -0.0, 4.2616], [0.0, 1.560982, 6.3924], [-0.0, -0.0, 8.5232], [0.0, 1.560982, 10.654], [-1.35185, 2.341473, -0.0], [-1.35185, 3.902455, 2.1308], [-1.35185, 2.341473, 4.2616], [-1.35185, 3.902455, 6.3924], [-1.35185, 2.341473, 8.5232], [-1.35185, 3.902455, 10.654], [-2.7037, 4.682946, -0.0], [-2.7037, 6.243928, 2.1308], [-2.7037, 4.682946, 4.2616], [-2.7037, 6.243928, 6.3924], [-2.7037, 4.682946, 8.5232], [-2.7037, 6.243928, 10.654], [-4.05555, 7.024419, -0.0], [-4.05555, 8.585401, 2.1308], [-4.05555, 7.024419, 4.2616], [-4.05555, 8.585401, 6.3924], [-4.05555, 7.024419, 8.5232], [-4.05555, 8.585401, 10.654], [2.7037, -0.0, -0.0], [2.7037, 1.560982, 2.1308], [2.7037, -0.0, 4.2616], [2.7037, 1.560982, 6.3924], [2.7037, -0.0, 8.5232], [2.7037, 1.560982, 10.654], [1.35185, 2.341473, -0.0], [1.35185, 3.902455, 2.1308], [1.35185, 2.341473, 4.2616], [1.35185, 3.902455, 6.3924], [1.35185, 2.341473, 8.5232], [1.35185, 3.902455, 10.654], [-0.0, 4.682946, -0.0], [0.0, 6.243928, 2.1308], [-0.0, 4.682946, 4.2616], [0.0, 6.243928, 6.3924], [-0.0, 4.682946, 8.5232], [0.0, 6.243928, 10.654], [-1.35185, 7.024419, -0.0], [-1.35185, 8.585401, 2.1308], [-1.35185, 7.024419, 4.2616], [-1.35185, 8.585401, 6.3924], [-1.35185, 7.024419, 8.5232], [-1.35185, 8.585401, 10.654], [5.4074, -0.0, -0.0], [5.4074, 1.560982, 2.1308], [5.4074, -0.0, 4.2616], [5.4074, 1.560982, 6.3924], [5.4074, -0.0, 8.5232], [5.4074, 1.560982, 10.654], [4.05555, 2.341473, -0.0], [4.05555, 3.902455, 2.1308], [4.05555, 2.341473, 4.2616], [4.05555, 3.902455, 6.3924], [4.05555, 2.341473, 8.5232], [4.05555, 3.902455, 10.654], [2.7037, 4.682946, -0.0], [2.7037, 6.243928, 2.1308], [2.7037, 4.682946, 4.2616], [2.7037, 6.243928, 6.3924], [2.7037, 4.682946, 8.5232], [2.7037, 6.243928, 10.654], [1.35185, 7.024419, -0.0], [1.35185, 8.585401, 2.1308], [1.35185, 7.024419, 4.2616], [1.35185, 8.585401, 6.3924], [1.35185, 7.024419, 8.5232], [1.35185, 8.585401, 10.654], [8.1111, -0.0, -0.0], [8.1111, 1.560982, 2.1308], [8.1111, -0.0, 4.2616], [8.1111, 1.560982, 6.3924], [8.1111, -0.0, 8.5232], [8.1111, 1.560982, 10.654], [6.75925, 2.341473, -0.0], [6.75925, 3.902455, 2.1308], [6.75925, 2.341473, 4.2616], [6.75925, 3.902455, 6.3924], [6.75925, 2.341473, 8.5232], [6.75925, 3.902455, 10.654], [5.4074, 4.682946, -0.0], [5.4074, 6.243928, 2.1308], [5.4074, 4.682946, 4.2616], [5.4074, 6.243928, 6.3924], [5.4074, 4.682946, 8.5232], [5.4074, 6.243928, 10.654], [4.05555, 7.024419, -0.0], [4.05555, 8.585401, 2.1308], [4.05555, 7.024419, 4.2616], [4.05555, 8.585401, 6.3924], [4.05555, 7.024419, 8.5232], [4.05555, 8.585401, 10.654]]}}, {"cell": "grain with one Co", "site": "in place of one Ru, 12 neighbours at 2.62–2.69 Å and the next at 3.78, +1.6 µB", "energy_from_the_grain_eV": 0.0, "dft_version": "0.2.0", "k_mesh": [5, 5, 5], "energy_eV": -564747.632047107, "stress_GPa": [[0.4174, -0.0, -0.0], [-0.0, 0.4174, -0.0], [-0.0, -0.0, 0.522]], "total_site_moment_bohr_magnetons": 1.69, "start_made_by": "relaxation in the learned potential PET-OMat", "start_angstrom": {"symbols": ["Co", "Ru", "Ru", "Ru", "Ru", "Ru", "Ru", "Ru", "Ru", "Ru", "Ru", "Ru", "Ru", "Ru", "Ru", "Ru", "Ru", "Ru", "Ru", "Ru", "Ru", "Ru", "Ru", "Ru", "Ru", "Ru", "Ru", "Ru", "Ru", "Ru", "Ru", "Ru", "Ru", "Ru", "Ru", "Ru", "Ru", "Ru", "Ru", "Ru", "Ru", "Ru", "Ru", "Ru", "Ru", "Ru", "Ru", "Ru", "Ru", "Ru", "Ru", "Ru", "Ru", "Ru", "Ru", "Ru", "Ru", "Ru", "Ru", "Ru", "Ru", "Ru", "Ru", "Ru", "Ru", "Ru", "Ru", "Ru", "Ru", "Ru", "Ru", "Ru", "Ru", "Ru", "Ru", "Ru", "Ru", "Ru", "Ru", "Ru", "Ru", "Ru", "Ru", "Ru", "Ru", "Ru", "Ru", "Ru", "Ru", "Ru", "Ru", "Ru", "Ru", "Ru", "Ru", "Ru"], "cell": [[10.8148, 0.0, 0.0], [-5.4074, 9.365892, 0.0], [0.0, 0.0, 12.7848]], "positions": [[0.000944, 0.003896, 0.004883], [0.000944, 1.545361, 2.123058], [0.000944, 0.003896, 4.264775], [0.000944, 1.564797, 6.397283], [0.000944, 0.003896, 8.529791], [0.000944, 1.545361, 10.671508], [-1.344382, 2.332692, 0.004883], [-1.350772, 3.906862, 2.13353], [-1.347676, 2.343918, 4.261266], [-1.350575, 3.905361, 6.397283], [-1.347676, 2.343918, 8.5333], [-1.350772, 3.906862, 10.661037], [-2.703307, 4.686525, 0.004883], [-2.702247, 6.247685, 2.13353], [-2.702666, 4.686895, 4.266058], [-2.703448, 6.248606, 6.397283], [-2.702666, 4.686895, 8.528508], [-2.702247, 6.247685, 10.661037], [-4.062323, 7.040304, 0.004883], [-4.071508, 8.599056, 2.123058], [-4.054248, 7.031839, 4.261266], [-4.054677, 8.589338, 6.397283], [-4.054248, 7.031839, 8.5333], [-4.071508, 8.599056, 10.671508], [2.690403, 0.004585, 0.004883], [2.703535, 1.564238, 2.131627], [2.701772, 0.001825, 4.261266], [2.702839, 1.563836, 6.397283], [2.701772, 0.001825, 8.5333], [2.703535, 1.564238, 10.662939], [1.34627, 2.332692, 0.004883], [1.352661, 3.906862, 2.13353], [1.349564, 2.343918, 4.261266], [1.352463, 3.905361, 6.397283], [1.349564, 2.343918, 8.5333], [1.352661, 3.906862, 10.661037], [0.000944, 4.689287, 0.004883], [0.000944, 6.247824, 2.135921], [0.000944, 4.685959, 4.2645], [0.000944, 6.247824, 6.397283], [0.000944, 4.685959, 8.530066], [0.000944, 6.247824, 10.658646], [-1.348789, 7.027093, 0.004883], [-1.35053, 8.588926, 2.13353], [-1.351671, 7.028757, 4.2645], [-1.351929, 8.589506, 6.397283], [-1.351671, 7.028757, 8.530066], [-1.35053, 8.588926, 10.661037], [5.408344, 0.004532, 0.004883], [5.408344, 1.564898, 2.136057], [5.408344, 0.003792, 4.266058], [5.408344, 1.564233, 6.397283], [5.408344, 0.003792, 8.528508], [5.408344, 1.564898, 10.658509], [4.056682, 2.345478, 0.004883], [4.056511, 3.906342, 2.136057], [4.055333, 2.344699, 4.265665], [4.055935, 3.906674, 6.397283], [4.055333, 2.344699, 8.528901], [4.056511, 3.906342, 10.658509], [2.705195, 4.686525, 0.004883], [2.704135, 6.247685, 2.13353], [2.704554, 4.686895, 4.266058], [2.705336, 6.248606, 6.397283], [2.704554, 4.686895, 8.528508], [2.704135, 6.247685, 10.661037], [1.350677, 7.027093, 0.004883], [1.352418, 8.588926, 2.13353], [1.353559, 7.028757, 4.2645], [1.353817, 8.589506, 6.397283], [1.353559, 7.028757, 8.530066], [1.352418, 8.588926, 10.661037], [8.126285, 0.004585, 0.004883], [8.113153, 1.564238, 2.131627], [8.114916, 0.001825, 4.261266], [8.113849, 1.563836, 6.397283], [8.114916, 0.001825, 8.5333], [8.113153, 1.564238, 10.662939], [6.760007, 2.345478, 0.004883], [6.760177, 3.906342, 2.136057], [6.761355, 2.344699, 4.265665], [6.760753, 3.906674, 6.397283], [6.761355, 2.344699, 8.528901], [6.760177, 3.906342, 10.658509], [5.408344, 4.686626, 0.004883], [5.408344, 6.249105, 2.131627], [5.408344, 4.688183, 4.265665], [5.408344, 6.249908, 6.397283], [5.408344, 4.688183, 8.528901], [5.408344, 6.249105, 10.662939], [4.064211, 7.040304, 0.004883], [4.073396, 8.599056, 2.123058], [4.056136, 7.031839, 4.261266], [4.056565, 8.589338, 6.397283], [4.056136, 7.031839, 8.5333], [4.073396, 8.599056, 10.671508]]}, "relaxed_by_dft_angstrom": {"symbols": ["Co", "Ru", "Ru", "Ru", "Ru", "Ru", "Ru", "Ru", "Ru", "Ru", "Ru", "Ru", "Ru", "Ru", "Ru", "Ru", "Ru", "Ru", "Ru", "Ru", "Ru", "Ru", "Ru", "Ru", "Ru", "Ru", "Ru", "Ru", "Ru", "Ru", "Ru", "Ru", "Ru", "Ru", "Ru", "Ru", "Ru", "Ru", "Ru", "Ru", "Ru", "Ru", "Ru", "Ru", "Ru", "Ru", "Ru", "Ru", "Ru", "Ru", "Ru", "Ru", "Ru", "Ru", "Ru", "Ru", "Ru", "Ru", "Ru", "Ru", "Ru", "Ru", "Ru", "Ru", "Ru", "Ru", "Ru", "Ru", "Ru", "Ru", "Ru", "Ru", "Ru", "Ru", "Ru", "Ru", "Ru", "Ru", "Ru", "Ru", "Ru", "Ru", "Ru", "Ru", "Ru", "Ru", "Ru", "Ru", "Ru", "Ru", "Ru", "Ru", "Ru", "Ru", "Ru", "Ru"], "cell": [[10.8148, 0.0, 0.0], [-5.4074, 9.365892, 0.0], [0.0, 0.0, 12.7848]], "positions": [[0.000944, 0.003896, 0.004883], [0.000944, 1.54739, 2.127479], [0.000944, 0.003896, 4.26507], [0.000944, 1.563883, 6.397283], [0.000944, 0.003896, 8.529496], [0.000944, 1.54739, 10.667087], [-1.347176, 2.335633, 0.004883], [-1.351416, 3.907519, 2.13351], [-1.347583, 2.344364, 4.261897], [-1.35114, 3.904582, 6.397283], [-1.347583, 2.344364, 8.532669], [-1.351416, 3.907519, 10.661056], [-2.704211, 4.686002, 0.004883], [-2.702, 6.246799, 2.13351], [-2.702808, 4.686812, 4.266295], [-2.704405, 6.248506, 6.397283], [-2.702808, 4.686812, 8.528271], [-2.702, 6.246799, 10.661056], [-4.061173, 7.036414, 0.004883], [-4.069751, 8.598042, 2.127479], [-4.053815, 7.031696, 4.261897], [-4.055468, 8.589795, 6.397283], [-4.053815, 7.031696, 8.532669], [-4.069751, 8.598042, 10.667087], [2.694347, 0.005534, 0.004883], [2.704669, 1.564893, 2.132322], [2.702112, 0.001521, 4.261897], [2.703178, 1.564032, 6.397283], [2.702112, 0.001521, 8.532669], [2.704669, 1.564893, 10.662245], [1.349064, 2.335633, 0.004883], [1.353304, 3.907519, 2.13351], [1.349471, 2.344364, 4.261897], [1.353028, 3.904582, 6.397283], [1.349471, 2.344364, 8.532669], [1.353304, 3.907519, 10.661056], [0.000944, 4.689647, 0.004883], [0.000944, 6.247824, 2.137481], [0.000944, 4.686034, 4.265822], [0.000944, 6.247824, 6.397283], [0.000944, 4.686034, 8.528744], [0.000944, 6.247824, 10.657085], [-1.348477, 7.026913, 0.004883], [-1.34964, 8.589156, 2.13351], [-1.351606, 7.028719, 4.265822], [-1.352321, 8.590385, 6.397283], [-1.351606, 7.028719, 8.528744], [-1.34964, 8.589156, 10.661056], [5.408344, 0.005577, 0.004883], [5.408344, 1.564977, 2.137667], [5.408344, 0.003957, 4.266295], [5.408344, 1.564706, 6.397283], [5.408344, 0.003957, 8.528271], [5.408344, 1.564977, 10.6569], [4.056913, 2.345612, 0.004883], [4.056579, 3.906302, 2.137667], [4.054891, 2.344444, 4.265702], [4.056345, 3.906438, 6.397283], [4.054891, 2.344444, 8.528865], [4.056579, 3.906302, 10.6569], [2.706099, 4.686002, 0.004883], [2.703888, 6.246799, 2.13351], [2.704696, 4.686812, 4.266295], [2.706293, 6.248506, 6.397283], [2.704696, 4.686812, 8.528271], [2.703888, 6.246799, 10.661056], [1.350365, 7.026913, 0.004883], [1.351528, 8.589156, 2.13351], [1.353494, 7.028719, 4.265822], [1.354209, 8.590385, 6.397283], [1.353494, 7.028719, 8.528744], [1.351528, 8.589156, 10.661056], [8.122341, 0.005534, 0.004883], [8.112019, 1.564893, 2.132322], [8.114576, 0.001521, 4.261897], [8.11351, 1.564032, 6.397283], [8.114576, 0.001521, 8.532669], [8.112019, 1.564893, 10.662245], [6.759775, 2.345612, 0.004883], [6.760109, 3.906302, 2.137667], [6.761797, 2.344444, 4.265702], [6.760344, 3.906438, 6.397283], [6.761797, 2.344444, 8.528865], [6.760109, 3.906302, 10.6569], [5.408344, 4.686358, 0.004883], [5.408344, 6.247795, 2.132322], [5.408344, 4.688693, 4.265702], [5.408344, 6.249517, 6.397283], [5.408344, 4.688693, 8.528865], [5.408344, 6.247795, 10.662245], [4.063061, 7.036414, 0.004883], [4.071639, 8.598042, 2.127479], [4.055703, 7.031696, 4.261897], [4.057356, 8.589795, 6.397283], [4.055703, 7.031696, 8.532669], [4.071639, 8.598042, 10.667087]]}}, {"cell": "close-packed stack, pure, with no fault", "k_mesh": [17, 17, 6], "energy_eV": -141376.86864928063, "stress_GPa": [[-0.0061, -0.0, -0.0], [-0.0, -0.0061, 0.0], [-0.0, 0.0, -0.0593]], "total_site_moment_bohr_magnetons": 0.0, "start_made_by": "the ideal lattice", "start_angstrom": {"symbols": ["Ru", "Ru", "Ru", "Ru", "Ru", "Ru", "Ru", "Ru", "Ru", "Ru", "Ru", "Ru", "Ru", "Ru", "Ru", "Ru", "Ru", "Ru", "Ru", "Ru", "Ru", "Ru", "Ru", "Ru"], "cell": [[5.408, 0.0, 0.0], [2.704, 4.683465, 0.0], [0.0, 0.0, 12.786]], "positions": [[0.0, 0.0, 0.0], [6.76, 3.902888, 2.131], [1.352, 2.341733, 0.0], [5.408, 1.561155, 2.131], [2.704, 0.0, 0.0], [4.056, 3.902888, 2.131], [4.056, 2.341733, 0.0], [2.704, 1.561155, 2.131], [0.0, 0.0, 4.262], [6.76, 3.902888, 6.393], [1.352, 2.341733, 4.262], [5.408, 1.561155, 6.393], [2.704, 0.0, 4.262], [4.056, 3.902888, 6.393], [4.056, 2.341733, 4.262], [2.704, 1.561155, 6.393], [0.0, 0.0, 8.524], [6.76, 3.902888, 10.655], [1.352, 2.341733, 8.524], [5.408, 1.561155, 10.655], [2.704, 0.0, 8.524], [4.056, 3.902888, 10.655], [4.056, 2.341733, 8.524], [2.704, 1.561155, 10.655]]}, "relaxed_by_dft_angstrom": {"symbols": ["Ru", "Ru", "Ru", "Ru", "Ru", "Ru", "Ru", "Ru", "Ru", "Ru", "Ru", "Ru", "Ru", "Ru", "Ru", "Ru", "Ru", "Ru", "Ru", "Ru", "Ru", "Ru", "Ru", "Ru"], "cell": [[5.408, 0.0, 0.0], [2.704, 4.683465, 0.0], [0.0, 0.0, 12.786]], "positions": [[-0.0, 0.0, -0.0], [6.76, 3.902888, 2.131], [1.352, 2.341733, -0.0], [5.408, 1.561155, 2.131], [2.704, 0.0, -0.0], [4.056, 3.902888, 2.131], [4.056, 2.341733, -0.0], [2.704, 1.561155, 2.131], [-0.0, 0.0, 4.262], [6.76, 3.902888, 6.393], [1.352, 2.341733, 4.262], [5.408, 1.561155, 6.393], [2.704, 0.0, 4.262], [4.056, 3.902888, 6.393], [4.056, 2.341733, 4.262], [2.704, 1.561155, 6.393], [-0.0, 0.0, 8.524], [6.76, 3.902888, 10.655], [1.352, 2.341733, 8.524], [5.408, 1.561155, 10.655], [2.704, 0.0, 8.524], [4.056, 3.902888, 10.655], [4.056, 2.341733, 8.524], [2.704, 1.561155, 10.655]]}}, {"cell": "close-packed stack, pure, with a fault", "k_mesh": [17, 17, 6], "energy_eV": -141375.7587891387, "stress_GPa": [[0.8181, -0.0008, 0.0001], [-0.0008, 0.8171, -0.0001], [0.0001, -0.0001, -4.6224]], "total_site_moment_bohr_magnetons": 0.0, "start_made_by": "the ideal lattice", "start_angstrom": {"symbols": ["Ru", "Ru", "Ru", "Ru", "Ru", "Ru", "Ru", "Ru", "Ru", "Ru", "Ru", "Ru", "Ru", "Ru", "Ru", "Ru", "Ru", "Ru", "Ru", "Ru", "Ru", "Ru", "Ru", "Ru"], "cell": [[5.408, 0.0, 0.0], [2.704, 4.683465, 0.0], [-1.352, 0.780578, 12.786]], "positions": [[0.0, 0.0, 0.0], [6.76, 3.902888, 2.131], [1.352, 2.341733, 0.0], [5.408, 1.561155, 2.131], [2.704, 0.0, 0.0], [4.056, 3.902888, 2.131], [4.056, 2.341733, 0.0], [2.704, 1.561155, 2.131], [2.704, 4.683465, 4.262], [1.352, 3.902888, 6.393], [1.352, 2.341733, 4.262], [0.0, 1.561155, 6.393], [5.408, 4.683465, 4.262], [4.056, 3.902888, 6.393], [4.056, 2.341733, 4.262], [2.704, 1.561155, 6.393], [2.704, 4.683465, 8.524], [1.352, 3.902888, 10.655], [1.352, 2.341733, 8.524], [0.0, 1.561155, 10.655], [5.408, 4.683465, 8.524], [4.056, 3.902888, 10.655], [4.056, 2.341733, 8.524], [2.704, 1.561155, 10.655]]}, "relaxed_by_dft_angstrom": {"symbols": ["Ru", "Ru", "Ru", "Ru", "Ru", "Ru", "Ru", "Ru", "Ru", "Ru", "Ru", "Ru", "Ru", "Ru", "Ru", "Ru", "Ru", "Ru", "Ru", "Ru", "Ru", "Ru", "Ru", "Ru"], "cell": [[5.408, 0.0, 0.0], [2.704, 4.683465, 0.0], [-1.352, 0.780578, 12.786]], "positions": [[3.4e-05, -2e-05, 0.042559], [6.760016, 3.902878, 2.158645], [1.352034, 2.341713, 0.042559], [5.408016, 1.561146, 2.158645], [2.704034, -2e-05, 0.042559], [4.056016, 3.902878, 2.158645], [4.056034, 2.341713, 0.042559], [2.704016, 1.561146, 2.158645], [2.704011, 4.683459, 4.260442], [1.351989, 3.902894, 6.394558], [1.352011, 2.341726, 4.260442], [-1.1e-05, 1.561162, 6.394558], [5.408011, 4.683459, 4.260442], [4.055989, 3.902894, 6.394558], [4.056011, 2.341726, 4.260442], [2.703989, 1.561162, 6.394558], [2.703984, 4.683475, 8.496355], [1.351966, 3.902908, 10.612441], [1.351984, 2.341742, 8.496355], [-3.4e-05, 1.561175, 10.612441], [5.407984, 4.683475, 8.496355], [4.055966, 3.902908, 10.612441], [4.055984, 2.341742, 8.496355], [2.703966, 1.561175, 10.612441]]}}, {"cell": "close-packed stack, one Co, with no fault", "dft_version": "0.2.0", "k_mesh": [17, 17, 6], "energy_eV": -140617.004751437, "stress_GPa": [[-0.1309, 0.0, 0.0], [0.0, -0.1309, 0.0], [0.0, 0.0, 0.0824]], "total_site_moment_bohr_magnetons": 1.09, "start_made_by": "the ideal lattice", "start_angstrom": {"symbols": ["Co", "Ru", "Ru", "Ru", "Ru", "Ru", "Ru", "Ru", "Ru", "Ru", "Ru", "Ru", "Ru", "Ru", "Ru", "Ru", "Ru", "Ru", "Ru", "Ru", "Ru", "Ru", "Ru", "Ru"], "cell": [[5.394, 0.0, 0.0], [2.697, 4.671341, 0.0], [0.0, 0.0, 12.753]], "positions": [[0.0, 0.0, 0.0], [6.7425, 3.892784, 2.1255], [1.3485, 2.335671, 0.0], [5.394, 1.557114, 2.1255], [2.697, 0.0, 0.0], [4.0455, 3.892784, 2.1255], [4.0455, 2.335671, 0.0], [2.697, 1.557114, 2.1255], [0.0, 0.0, 4.251], [6.7425, 3.892784, 6.3765], [1.3485, 2.335671, 4.251], [5.394, 1.557114, 6.3765], [2.697, 0.0, 4.251], [4.0455, 3.892784, 6.3765], [4.0455, 2.335671, 4.251], [2.697, 1.557114, 6.3765], [0.0, 0.0, 8.502], [6.7425, 3.892784, 10.6275], [1.3485, 2.335671, 8.502], [5.394, 1.557114, 10.6275], [2.697, 0.0, 8.502], [4.0455, 3.892784, 10.6275], [4.0455, 2.335671, 8.502], [2.697, 1.557114, 10.6275]]}, "relaxed_by_dft_angstrom": {"symbols": ["Co", "Ru", "Ru", "Ru", "Ru", "Ru", "Ru", "Ru", "Ru", "Ru", "Ru", "Ru", "Ru", "Ru", "Ru", "Ru", "Ru", "Ru", "Ru", "Ru", "Ru", "Ru", "Ru", "Ru"], "cell": [[5.394, 0.0, 0.0], [2.697, 4.671341, 0.0], [0.0, 0.0, 12.753]], "positions": [[-0.0, 0.0, -0.0], [6.760371, 3.903102, 2.110457], [1.351243, 2.334087, -0.0], [5.394, 1.536478, 2.110457], [2.697, 0.003167, -0.0], [4.027629, 3.903102, 2.110457], [4.042757, 2.334087, -0.0], [2.697, 1.557114, 2.117501], [-0.0, 0.0, 4.248374], [6.742252, 3.892641, 6.3765], [1.344771, 2.337824, 4.238432], [5.394, 1.5574, 6.3765], [2.697, -0.004306, 4.238432], [4.045748, 3.892641, 6.3765], [4.049229, 2.337824, 4.238432], [2.697, 1.557114, 6.3765], [-0.0, 0.0, 8.504626], [6.760371, 3.903102, 10.642543], [1.344771, 2.337824, 8.514568], [5.394, 1.536478, 10.642543], [2.697, -0.004306, 8.514568], [4.027629, 3.903102, 10.642543], [4.049229, 2.337824, 8.514568], [2.697, 1.557114, 10.635499]]}}, {"cell": "close-packed stack, one Co in layer 1 from a fault", "dft_version": "0.2.0", "k_mesh": [17, 17, 6], "energy_eV": -140616.02915238967, "stress_GPa": [[0.5781, 0.0051, 0.0179], [0.0051, 0.584, -0.0103], [0.0179, -0.0103, -4.4456]], "total_site_moment_bohr_magnetons": 1.26, "start_made_by": "the ideal lattice", "start_angstrom": {"symbols": ["Co", "Ru", "Ru", "Ru", "Ru", "Ru", "Ru", "Ru", "Ru", "Ru", "Ru", "Ru", "Ru", "Ru", "Ru", "Ru", "Ru", "Ru", "Ru", "Ru", "Ru", "Ru", "Ru", "Ru"], "cell": [[5.394, 0.0, 0.0], [2.697, 4.671341, 0.0], [-1.3485, 0.778557, 12.753]], "positions": [[0.0, 0.0, 0.0], [6.7425, 3.892784, 2.1255], [1.3485, 2.335671, 0.0], [5.394, 1.557114, 2.1255], [2.697, 0.0, 0.0], [4.0455, 3.892784, 2.1255], [4.0455, 2.335671, 0.0], [2.697, 1.557114, 2.1255], [2.697, 4.671341, 4.251], [1.3485, 3.892784, 6.3765], [1.3485, 2.335671, 4.251], [0.0, 1.557114, 6.3765], [5.394, 4.671341, 4.251], [4.0455, 3.892784, 6.3765], [4.0455, 2.335671, 4.251], [2.697, 1.557114, 6.3765], [2.697, 4.671341, 8.502], [1.3485, 3.892784, 10.6275], [1.3485, 2.335671, 8.502], [0.0, 1.557114, 10.6275], [5.394, 4.671341, 8.502], [4.0455, 3.892784, 10.6275], [4.0455, 2.335671, 8.502], [2.697, 1.557114, 10.6275]]}, "relaxed_by_dft_angstrom": {"symbols": ["Co", "Ru", "Ru", "Ru", "Ru", "Ru", "Ru", "Ru", "Ru", "Ru", "Ru", "Ru", "Ru", "Ru", "Ru", "Ru", "Ru", "Ru", "Ru", "Ru", "Ru", "Ru", "Ru", "Ru"], "cell": [[5.394, 0.0, 0.0], [2.697, 4.671341, 0.0], [-1.3485, 0.778557, 12.753]], "positions": [[0.000132, -7.6e-05, 0.036576], [6.758734, 3.902775, 2.137095], [1.34319, 2.338737, 0.039043], [5.393465, 1.538059, 2.137095], [2.695926, -0.005853, 0.038289], [4.029106, 3.90225, 2.139605], [4.050032, 2.339527, 0.038289], [2.696966, 1.557134, 2.143593], [2.697339, 4.671146, 4.244601], [1.348654, 3.891457, 6.379966], [1.343921, 2.338314, 4.242435], [0.001227, 1.557644, 6.379966], [5.393728, 4.665771, 4.240075], [4.045711, 3.892663, 6.381581], [4.050188, 2.338691, 4.240075], [2.696251, 1.557546, 6.366372], [2.694909, 4.672549, 8.476082], [1.346795, 3.897761, 10.604338], [1.349136, 2.335303, 8.505433], [-0.005162, 1.556102, 10.604338], [5.396528, 4.673491, 8.479158], [4.04831, 3.891162, 10.59483], [4.044902, 2.332407, 8.479158], [2.702012, 1.55422, 10.602009]]}}, {"cell": "close-packed stack, one Co in layer 2 from a fault", "dft_version": "0.2.0", "k_mesh": [17, 17, 6], "energy_eV": -140615.98283412578, "stress_GPa": [[0.8107, 0.0032, 0.0105], [0.0032, 0.8144, -0.006], [0.0105, -0.006, -4.4762]], "total_site_moment_bohr_magnetons": 1.55, "start_made_by": "the ideal lattice", "start_angstrom": {"symbols": ["Ru", "Co", "Ru", "Ru", "Ru", "Ru", "Ru", "Ru", "Ru", "Ru", "Ru", "Ru", "Ru", "Ru", "Ru", "Ru", "Ru", "Ru", "Ru", "Ru", "Ru", "Ru", "Ru", "Ru"], "cell": [[5.394, 0.0, 0.0], [2.697, 4.671341, 0.0], [-1.3485, 0.778557, 12.753]], "positions": [[0.0, 0.0, 0.0], [6.7425, 3.892784, 2.1255], [1.3485, 2.335671, 0.0], [5.394, 1.557114, 2.1255], [2.697, 0.0, 0.0], [4.0455, 3.892784, 2.1255], [4.0455, 2.335671, 0.0], [2.697, 1.557114, 2.1255], [2.697, 4.671341, 4.251], [1.3485, 3.892784, 6.3765], [1.3485, 2.335671, 4.251], [0.0, 1.557114, 6.3765], [5.394, 4.671341, 4.251], [4.0455, 3.892784, 6.3765], [4.0455, 2.335671, 4.251], [2.697, 1.557114, 6.3765], [2.697, 4.671341, 8.502], [1.3485, 3.892784, 10.6275], [1.3485, 2.335671, 8.502], [0.0, 1.557114, 10.6275], [5.394, 4.671341, 8.502], [4.0455, 3.892784, 10.6275], [4.0455, 2.335671, 8.502], [2.697, 1.557114, 10.6275]]}, "relaxed_by_dft_angstrom": {"symbols": ["Ru", "Co", "Ru", "Ru", "Ru", "Ru", "Ru", "Ru", "Ru", "Ru", "Ru", "Ru", "Ru", "Ru", "Ru", "Ru", "Ru", "Ru", "Ru", "Ru", "Ru", "Ru", "Ru", "Ru"], "cell": [[5.394, 0.0, 0.0], [2.697, 4.671341, 0.0], [-1.3485, 0.778557, 12.753]], "positions": [[-0.016157, -0.00856, 0.052409], [6.74187, 3.893148, 2.153121], [1.347835, 2.353943, 0.052409], [5.391892, 1.558331, 2.152448], [2.712263, -0.008812, 0.050979], [4.046178, 3.891111, 2.150759], [4.047561, 2.33448, 0.048395], [2.698788, 1.557363, 2.150759], [2.679322, 4.660773, 4.237867], [1.348805, 3.892608, 6.367196], [1.348813, 2.356264, 4.237867], [0.003044, 1.555356, 6.368448], [5.411966, 4.660968, 4.244356], [4.045099, 3.896475, 6.366014], [4.045631, 2.335595, 4.240166], [2.693603, 1.555616, 6.366014], [2.697314, 4.673027, 8.47485], [1.344779, 3.894933, 10.583595], [1.347197, 2.334556, 8.47485], [0.001175, 1.556435, 10.642495], [5.394112, 4.671277, 8.475802], [4.048276, 3.895605, 10.58816], [4.046685, 2.334986, 8.462881], [2.695946, 1.5533, 10.58816]]}}, {"cell": "close-packed stack, one Co in layer 3 from a fault", "dft_version": "0.2.0", "k_mesh": [17, 17, 6], "energy_eV": -140615.94406233824, "stress_GPa": [[0.6581, 0.0049, -0.0001], [0.0049, 0.6637, 0.0001], [-0.0001, 0.0001, -4.2887]], "total_site_moment_bohr_magnetons": 1.24, "start_made_by": "the ideal lattice", "start_angstrom": {"symbols": ["Ru", "Ru", "Ru", "Ru", "Ru", "Ru", "Ru", "Ru", "Co", "Ru", "Ru", "Ru", "Ru", "Ru", "Ru", "Ru", "Ru", "Ru", "Ru", "Ru", "Ru", "Ru", "Ru", "Ru"], "cell": [[5.394, 0.0, 0.0], [2.697, 4.671341, 0.0], [-1.3485, 0.778557, 12.753]], "positions": [[0.0, 0.0, 0.0], [6.7425, 3.892784, 2.1255], [1.3485, 2.335671, 0.0], [5.394, 1.557114, 2.1255], [2.697, 0.0, 0.0], [4.0455, 3.892784, 2.1255], [4.0455, 2.335671, 0.0], [2.697, 1.557114, 2.1255], [2.697, 4.671341, 4.251], [1.3485, 3.892784, 6.3765], [1.3485, 2.335671, 4.251], [0.0, 1.557114, 6.3765], [5.394, 4.671341, 4.251], [4.0455, 3.892784, 6.3765], [4.0455, 2.335671, 4.251], [2.697, 1.557114, 6.3765], [2.697, 4.671341, 8.502], [1.3485, 3.892784, 10.6275], [1.3485, 2.335671, 8.502], [0.0, 1.557114, 10.6275], [5.394, 4.671341, 8.502], [4.0455, 3.892784, 10.6275], [4.0455, 2.335671, 8.502], [2.697, 1.557114, 10.6275]]}, "relaxed_by_dft_angstrom": {"symbols": ["Ru", "Ru", "Ru", "Ru", "Ru", "Ru", "Ru", "Ru", "Co", "Ru", "Ru", "Ru", "Ru", "Ru", "Ru", "Ru", "Ru", "Ru", "Ru", "Ru", "Ru", "Ru", "Ru", "Ru"], "cell": [[5.394, 0.0, 0.0], [2.697, 4.671341, 0.0], [-1.3485, 0.778557, 12.753]], "positions": [[0.000431, -0.000249, 0.039072], [6.764505, 3.906784, 2.171448], [1.334295, 2.343872, 0.055845], [5.392879, 1.531057, 2.171448], [2.695906, -0.016747, 0.053487], [4.023005, 3.905772, 2.169454], [4.059456, 2.344991, 0.053487], [2.697742, 1.556685, 2.162987], [2.698185, 4.670657, 4.25328], [1.366997, 3.904482, 6.359988], [1.35092, 2.334274, 4.249774], [-0.000882, 1.535246, 6.359988], [5.393159, 4.673962, 4.249427], [4.027514, 3.903169, 6.362557], [4.04281, 2.335089, 4.249427], [2.698, 1.556537, 6.367815], [2.696397, 4.67169, 8.472009], [1.347375, 3.881282, 10.589028], [1.34529, 2.337524, 8.459161], [0.009399, 1.56384, 10.589028], [5.394672, 4.667881, 8.461977], [4.046515, 3.892199, 10.593148], [4.048832, 2.336818, 8.461977], [2.6886, 1.561963, 10.574192]]}}], "run_times": ["r²SCAN lattice constants in the DFT code (2 atoms): 54 s on 16 vCPUs (Intel Xeon).", "r²SCAN equation of state in the DFT code (2 atoms): 19 s on 16 vCPUs (AMD EPYC).", "vibrations with the learned potential PET-OMat (96 atoms): 56 s on 16 vCPUs (AMD EPYC).", "search for sites, and vibrations, with the learned potential PET-OMat (96 atoms): 71 s on 16 vCPUs (Intel Xeon).", "r²SCAN relaxation, 3 runs (24 to 96 atoms): 39 to 706 s each on 16 vCPUs (Intel Xeon).", "r²SCAN relaxation, 5 runs (24 to 96 atoms): 171 to 717 s each on 60 vCPUs (AMD EPYC).", "search for states of lower symmetry with the learned potential PET-OMat (24 atoms): 16 s on 16 vCPUs (Intel Xeon)."]}